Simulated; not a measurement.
{"formula": "Tl2Ag2NpSe4", "space_group": "C2/m", "property": "magnetic ordering temperature, exchange couplings and magnons", "method": {"name": "r²SCAN linear response, with a classical Monte Carlo", "program": "The DFT code and UppASD 6.0.2", "known_error": "Our tests had too few crystals with such spins to give its error."}, "notes": ["These values belong to the calculated collinear order, which may well not be the real one, and another order would have others.", "The spins are turned slightly, with all the electrons free to relax, and the energy is mapped on E = −Σ J e·e over pairs of unit vectors, so a positive J favours parallel spins.", "The response is on a k-mesh of 64 points, with 192 empty bands and a smearing of 0.05 eV.", "The Curie–Weiss temperature is much rougher than an ordering temperature, and can have the wrong sign where couplings compete.", "With the same couplings, quantum spins S would have mean-field and Curie–Weiss temperatures (S + 1)/S times as large as these classical ones.", "The remaining notes are on the crystal's structure and ground state.", "A partly filled 5f shell has several states in r²SCAN, and a calculation can end in one that is up to 0.1 eV per atom above the lowest, with another gap and another ranking of the magnetic orders.", "The ground state's moments on neptunium are the spins alone, without the orbital moments that spin–orbit coupling brings. The real moments on neptunium, and their order, may be quite different, or they may vanish.", "r²SCAN puts the filled 5f levels of neptunium too high and the empty ones too low, so the real gap may be much wider than r²SCAN's.", "With spin–orbit coupling a gap in r²SCAN+rVV10 is usually too narrow, so it needn't be nearer the real one than the gap without.", "r²SCAN+rVV10 can choose the wrong magnetic order, or give one to a crystal that really has none."], "caution": "Some of these results are doubtful; see the notes after them.", "values": {"neel_temperature_K": null}, "structure": {"cell": {"a": 15.279, "b": 4.206, "c": 7.862, "beta": 111.26}, "sites": [["Tl", "4i", 0.1358, 0, 0.5747], ["Ag", "4i", 0.3177, 0, 0.0173], ["Np", "2a", 0, 0, 0], ["Se", "4i", 0.1964, 0, 0.2058], ["Se", "4i", 0.4925, 0, 0.2425]], "relaxed_in": "r²SCAN+rVV10", "starting_structure": "a calculated one from the Alexandria database"}, "ground_state": {"method": "r²SCAN+rVV10", "program": "dft", "energy_above_hull_meV_per_atom": 0, "magnetic_order": "antiferromagnetic"}, "notes_on_the_results": {"notes": ["Because of the f moments of Np, none of the figures below is given as a value.", "In this calculation it is an insulator. Its spins are Np 3.03 μB, with what they induce around them. Spin–orbit coupling is left out, and the functional describes the f moments of Np badly, so what follows may be far from the truth.", "The chief couplings in meV, each with the first atom's number of such neighbours and how their spins lie: Np–Np −0.81 (2 at 4.21 Å, opposed), −0.16 (2 at 7.86 Å, opposed), +0.34 (4 at 7.92 Å, half opposed), −0.17 (2 at 8.41 Å, parallel), +0.15 (4 at 8.92 Å, parallel), −0.27 (4 at 10.79 Å, half opposed).", "All of one atom's couplings add up to: Np +2.28 meV. In such a sum each counts as positive where it favours this order. The model fades them out between 7 and 14 Å, and each sum is of the faded ones, though the chief couplings are given whole. In the model, parallel spins lie 1.7 meV per spin above this order, with the structure held.", "Cooled in UppASD, the model ends in a spiral or canted state, 0.02 meV per spin below this order. That gain is 1.8% of the cooled state's energy. In that state the Np–Np pairs at 7.92 Å that are opposed in this order have a mean cosine of +0.09, and the Np–Np pairs at 7.92 Å that are parallel in this order have a mean cosine of +0.17.", "In a classical Monte Carlo (UppASD) the cooled state orders at 3.6 K, against 8.8 K in mean field. That state isn't the collinear order that was calculated. Couplings from small turns may not hold so far from the calculated order, so they suggest only that turning some spins would lower it. In one direction the order has next to no stiffness, so the Monte Carlo's figure depends much on the shape of the sample that was simulated, and isn't given as a value. The Curie–Weiss temperature is −4.3 K for these classical spins.", "In our tests this response put near neighbours' couplings up to about 4 meV too far in favour of the order that it started from. With couplings as weak as these, that can decide whether the order is stable, and raise its temperature and its magnons' energies and speeds.", "The remaining notes are on the crystal's structure and ground state.", "The ground state's band edges weren't searched for again with spin–orbit coupling, so its gap with that may be too wide."]}, "run_times": {"this_property": ["r²SCAN single point (18 atoms, 36 k-points, spin-polarised, light settings): 3.1 min on 16 vCPUs (Intel Xeon).", "r²SCAN single point with exchange couplings (18 atoms, 64 k-points, spin-polarised): 24 min on 32 vCPUs (Intel Xeon).", "UppASD, classical Heisenberg Monte Carlo temperature scan with the model's ground state (2 spins and 44 couplings per cell, supercells of some thousands of spins): 2.6 min on 16 vCPUs (AMD EPYC).", "Together these used 14 vCPU-hours."]}}